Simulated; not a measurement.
{"formula": "Li2ZrSe2S", "space_group": "Immm", "property": "orbital make-up of the electronic states", "method": {"name": "r²SCAN, with Löwdin's projections of the states", "program": "our DFT code", "known_error": "In our tests on 61 crystals, our DFT code and VASP agreed within 0.05 eV on a centre and 1 point on a share nine times in ten, but another choice of orbitals often changes a share by 10 to 60% of itself, and typically moves a centre by 0.1 eV, or by 0.3 for an early metal's d and 0.7 for a metal's p."}, "notes": ["Our DFT code projects the states on free atoms' orbitals, made orthogonal by Löwdin's method, and our own script averages over energy, so counts and shares are approximate.", "A shell's centre is the mean energy of the middle 80% of its filled states, over all its element's atoms, and its marks are the means around their 10% and 90% points. Its count includes its share of the bonds, so a formally empty shell has one too.", "Energies are from the valence-band top, and states are counted down to −17 eV. A shell may have gaps between its marks, so its centre is a mean and needn't be a level. Weight in a distant band can pull a mark far out, and the centre too.", "The shares of the highest filled and the lowest empty state are means over any states that are degenerate with them. Those within 0.3 eV can differ, since a flatter band nearby can outweigh that state.", "The rest of the states lies in shells that aren't named, such as most elements' outer s, or in no orbital, as between the atoms. Most metals' empty p shells aren't projected on, so their neighbours' counts and shares take in part of that weight.", "These states are calculated without spin–orbit coupling, which would split Se 4p."], "values": {"filled_shells": {"Zr 4d": {"electrons_per_atom": 2.6, "centre_eV": null, "lower_mark_eV": null, "upper_mark_eV": -1.6}, "Se 4p": {"electrons_per_atom": 4.8, "centre_eV": -2.17, "lower_mark_eV": -3.8, "upper_mark_eV": -0.7}, "S 3p": {"electrons_per_atom": 5.0, "centre_eV": -2.63, "lower_mark_eV": -4.1, "upper_mark_eV": -0.9}}, "shares_within_0.3_eV_of_the_valence_band_top_percent": {"Se 4p": 75, "S 3p": 21, "Zr 4d": 3, "the rest": 2}, "shares_within_0.3_eV_of_the_conduction_band_bottom_percent": {"Zr 4d": 87, "Se 4p": 6, "S 3p": 1, "the rest": 5}, "shares_of_the_highest_filled_state_percent": {"Se 4p": 84, "S 3p": 15, "the rest": 1}, "shares_of_the_lowest_empty_state_percent": {"Zr 4d": 95, "Se 4p": 1, "the rest": 4}}, "structure": {"cell": {"a": 3.821, "b": 5.208, "c": 11.884}, "sites": [["Li", "4i", 0, 0, 0.3552], ["Zr", "2a", 0, 0, 0], ["Se", "4j", 0.5, 0, 0.159], ["S", "2d", 0.5, 0, 0.5]], "relaxed_in": "r²SCAN", "starting_structure": "a calculated one, made by putting other elements into a structure from the Materials Project or the Crystallography Open Database and relaxing it with the learned potential PET-OMat"}, "ground_state": {"method": "r²SCAN", "program": "our DFT code", "energy_above_hull_meV_per_atom": 27, "magnetic_order": "none"}, "notes_on_the_results": {"notes": ["Part of Zr 4d lies far down, among the s bands, which pull its lower mark down to −9.3 eV, and can pull its centre too, which comes out at −3.25 eV, so neither is given as a value.", "The remaining notes are on the crystal's structure and ground state.", "The crystal's relaxation began in space group C2/m with 6 atoms in the primitive cell, and ended within 0.03 Å of the higher symmetry of space group Immm.", "At its size, the gap in r²SCAN is typically 20 to 40% too narrow, by our tests, and can be under half the real one."]}, "run_times": {"this_property": ["Our DFT code, r²SCAN single point with density of states (6 atoms, 288 k-points, 2,160-point k-mesh for the density of states): 13 s on 16 vCPUs (Intel Xeon)."]}}